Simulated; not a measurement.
{"material": "amorphous SiO₂/largely crystalline HfO₂ with an oxide layer of 75% Pm and 25% W", "family": "dipole layers between amorphous silica and largely crystalline hafnia", "design": {"dopant": "W", "codopant": "Pm", "share": 75}, "added_cations_1e14_per_cm2": {"Pm": 5.44, "W": 1.81}, "method": "Learned potentials made this structure. NEP89 quenched the two films, and PET-MAD relaxed them, and then, with every mass set to 25 u, melted the middle of the stack at 5000 K, held it at 3200 K for 4.5 ps, cooled it to 1400 K in 9 ps and then to 100 K, and relaxed it. r²SCAN in our DFT code at 500 eV (PAW, Γ point, dipole correction) then relaxed it for up to 12 steps, towards 0.12 eV/Å. Atoms tagged 0 stayed where the potentials put them, and those tagged 2 moved as one body. The undoped stacks' and crystalline oxides' values were calculated beforehand in our DFT code, with the same PAW files. A threshold shift is the vacuum step of a blank, which is the same stack with a layer of HfO₂, less this stack's. The learned potential is poor for open 4f shells, so it melted La in place of Pm, and only the DFT relaxation tells the two apart. There Pm is trivalent, with its 4f electrons held in the core, so their levels are left out of the gap.", "check_against_measurements": "This method missed its check: for six elements, differences between mean shifts were 0.32 V off, where 0.25 was allowed and predicting no change gives 0.44. That supports a large change's direction, and not its size. The other quantities are unchecked. No measured shift was compared for Pm. No measured shift was compared for W.", "limits": "There is no silicon channel, gate metal or fixed charge, and the layer was put at the interface by hand. The potentials have no explicit long-range electrostatics. PET-MAD's energies favour large dipoles more than r²SCAN's do, so it probably exaggerates differences between layers. The slab's free faces can set its gap. The melt's height is fixed by an assumed volume for each oxide, which the added thickness mostly repeats.", "note": "This is one small glass. Its step scatters from glass to glass by 0.6 to 1.2 V, depending on the layer, so only the mean of many is a prediction. A state's shares are as our DFT code divides it among the atoms, and another division would give other shares.", "caution": "Some of these results are doubtful; see the notes after them.", "zero_of_the_shifts": "The blank only adds HfO₂ to HfO₂, which should shift nothing, yet its vacuum step lies 0.26 ± 0.05 V from that of the stack with no layer, for an unknown cause. So the zero of these shifts is unsure by about that much, and those from the blank were mostly more negative than the measured ones.", "threshold_shift_of_all_cells_V": {"mean": -0.418, "standard_error": 0.075, "cells": 128, "mean_from_the_stack_with_no_layer": -0.153}, "r2SCAN": {"vacuum_step_hafnia_less_silica_eV": -1.423, "slab_gap_eV": 3.388, "highest_filled_state_shares": {"O": 0.95, "Si": 0.0, "Hf": 0.03, "Pm": 0.01, "W": 0.0}, "lowest_empty_state_shares": {"O": 0.4, "Si": 0.0, "Hf": 0.06, "Pm": 0.04, "W": 0.5}, "threshold_shift_V": -0.267, "largest_force_left_eV_per_angstrom": 0.094, "dopants": {"Pm": {"effective_coordination_number": 5.66, "oxygen_bond_angstrom": 2.384, "share_of_its_oxygens_on_Si": 0.31, "share_of_its_oxygens_on_Hf": 0.55}, "W": {"effective_coordination_number": 5.09, "oxygen_bond_angstrom": 1.871, "share_of_its_oxygens_on_Si": 0.09, "share_of_its_oxygens_on_Hf": 0.55}}, "Si_O_Si_bridges": 44, "oxygens_on_one_Si": 8, "O_O_bonds": 0}, "structure_from_the_learned_potentials": {"cell_angstrom": [10.5, 10.5, 30.0], "elements": "O O O O O O O O O Si O O Si Si O Si Si Si O O O O O O O Si O O O O O Si O O O O O O O O O O Si Si Si O Si O O O Si O O O Si Si O O Si Si Si O Si O Si Si O O Si O Si Si O Hf O O O O O O O Hf Hf O O O Hf Hf O Hf O O O Hf Hf O Hf O O O Hf O O O O O O Hf O O O O Hf O O Hf O Hf Hf O O O O Hf O Hf O O O O O Hf O Hf Hf O Hf Hf O Hf O Hf O O O O Pm W Pm O Pm O Pm O O O O O W O O O O Pm O Pm O", "tags": "10010001001010111010110111011000110111100011001000000010111011111011000022212112122111212112221111111212121121222111112212211211122222122122212211111111111111111111111", "positions_angstrom": [[2.07, 2.157, 10.657], [7.977, 2.748, 7.091], [0.426, 9.484, 7.674], [2.877, 10.47, 12.98], [2.584, 2.646, 5.964], [4.185, 0.449, 6.425], [9.515, 9.741, 5.487], [1.362, 5.852, 9.943], [2.039, 4.202, 7.99], [7.746, 1.691, 8.287], [0.249, 0.075, 12.256], [6.371, 1.012, 7.83], [2.557, 0.944, 9.705], [0.568, 9.525, 6.047], [0.17, 3.878, 11.055], [5.373, 5.267, 9.927], [10.485, 7.612, 12.878], [9.56, 9.828, 8.461], [6.455, 10.174, 10.482], [1.297, 8.131, 5.55], [8.973, 5.952, 10.269], [4.147, 0.666, 9.86], [8.597, 4.931, 5.85], [6.984, 7.596, 15.08], [7.474, 2.038, 9.872], [1.422, 3.13, 11.81], [0.085, 3.268, 6.462], [4.459, 8.294, 15.693], [5.901, 6.63, 10.716], [8.351, 9.051, 7.706], [9.152, 0.88, 8.291], [5.559, 10.349, 7.083], [3.981, 6.345, 12.403], [10.465, 7.441, 14.46], [2.138, 6.81, 7.725], [1.906, 10.1, 10.386], [9.61, 9.488, 10.024], [6.039, 1.682, 12.235], [4.932, 4.251, 11.094], [9.245, 4.48, 8.434], [2.243, 1.184, 8.116], [7.773, 6.522, 7.801], [5.763, 8.579, 14.7], [4.96, 7.495, 11.784], [9.147, 3.828, 6.925], [1.614, 5.299, 5.667], [4.134, 4.698, 12.466], [8.038, 7.598, 5.464], [1.598, 0.23, 5.714], [6.657, 4.666, 9.06], [1.607, 3.85, 6.472], [4.051, 5.562, 8.984], [10.165, 6.702, 6.83], [6.602, 9.758, 5.943], [6.99, 1.086, 11.127], [1.216, 6.734, 6.39], [0.859, 2.539, 13.175], [5.492, 8.301, 13.094], [5.014, 9.788, 9.862], [2.69, 1.112, 6.547], [10.485, 5.451, 10.752], [1.419, 8.361, 12.486], [9.427, 9.901, 11.565], [4.333, 8.63, 10.79], [1.757, 9.92, 12.006], [8.066, 5.465, 8.981], [4.906, 4.13, 13.761], [8.358, 0.556, 11.913], [8.619, 6.443, 6.428], [5.19, 9.317, 8.315], [2.451, 5.576, 8.738], [8.099, 9.102, 6.094], [5.591, 3.887, 22.719], [4.121, 7.388, 24.106], [2.826, 2.141, 24.481], [1.692, 5.438, 20.944], [5.268, 9.137, 24.532], [7.029, 2.121, 20.859], [3.198, 2.906, 15.862], [8.121, 3.889, 22.529], [6.787, 4.144, 18.722], [6.708, 5.637, 23.009], [1.457, 2.14, 23.006], [1.858, 8.986, 20.795], [0.575, 4.986, 17.351], [1.339, 6.934, 19.076], [1.458, 9.139, 23.004], [2.74, 4.646, 16.807], [0.019, 2.137, 24.533], [5.798, 0.581, 19.902], [9.236, 5.813, 20.028], [2.827, 9.142, 24.479], [2.825, 5.643, 24.48], [4.121, 0.387, 24.109], [7.946, 4.025, 20.305], [4.255, 1.916, 20.305], [0.42, 4.908, 19.289], [9.453, 8.754, 19.946], [8.509, 0.334, 16.201], [1.682, 2.197, 20.927], [5.582, 5.739, 18.934], [2.871, 7.389, 22.522], [6.84, 9.316, 20.788], [5.266, 5.637, 24.531], [0.709, 2.644, 16.038], [8.076, 5.64, 24.485], [2.44, 1.299, 18.151], [8.021, 7.595, 16.819], [0.341, 3.89, 22.72], [4.657, 5.157, 17.233], [0.342, 7.39, 22.718], [0.02, 9.139, 24.532], [9.372, 7.389, 24.111], [0.631, 0.148, 19.281], [9.69, 3.243, 19.73], [3.217, 3.618, 20.522], [0.897, 0.133, 15.71], [2.851, 7.138, 20.37], [4.12, 3.887, 24.11], [8.121, 0.389, 22.527], [3.418, 0.349, 15.711], [8.078, 2.141, 24.486], [8.123, 7.388, 22.527], [4.341, 9.114, 17.711], [6.814, 5.738, 20.888], [6.709, 2.139, 23.011], [4.296, 7.448, 18.887], [5.162, 0.504, 17.928], [4.215, 5.402, 20.396], [2.871, 0.389, 22.523], [5.593, 0.389, 22.719], [9.374, 0.388, 24.11], [0.342, 0.389, 22.715], [1.456, 5.641, 23.005], [8.021, 7.502, 20.409], [5.268, 2.138, 24.536], [6.709, 9.139, 23.009], [2.478, 0.451, 20.176], [5.595, 7.388, 22.718], [9.371, 3.888, 24.113], [8.077, 9.141, 24.484], [0.542, 8.722, 18.632], [2.869, 3.889, 22.525], [0.018, 5.639, 24.534], [6.262, 2.0, 15.966], [6.524, 9.102, 17.205], [4.547, 1.511, 13.937], [6.848, 0.464, 16.759], [10.309, 5.066, 15.207], [9.225, 8.499, 12.35], [9.747, 1.52, 14.388], [0.036, 6.135, 12.238], [9.196, 0.735, 20.296], [2.35, 8.97, 17.554], [6.09, 10.185, 14.907], [2.37, 4.059, 18.799], [8.592, 3.506, 14.707], [9.842, 8.27, 17.152], [2.064, 1.407, 16.418], [7.128, 7.085, 18.612], [4.152, 9.834, 19.802], [2.633, 4.116, 12.292], [2.2, 6.015, 15.533], [6.63, 4.328, 15.562], [7.479, 0.799, 18.574], [2.083, 8.479, 15.181], [8.331, 5.717, 16.382]]}, "structure_after_r2SCAN": {"cell_angstrom": [10.5, 10.5, 30.0], "elements": "O O O O O O O O O Si O O Si Si O Si Si Si O O O O O O O Si O O O O O Si O O O O O O O O O O Si Si Si O Si O O O Si O O O Si Si O O Si Si Si O Si O Si Si O O Si O Si Si O Hf O O O O O O O Hf Hf O O O Hf Hf O Hf O O O Hf Hf O Hf O O O Hf O O O O O O Hf O O O O Hf O O Hf O Hf Hf O O O O Hf O Hf O O O O O Hf O Hf Hf O Hf Hf O Hf O Hf O O O O Pm W Pm O Pm O Pm O O O O O W O O O O Pm O Pm O", "tags": "10010001001010111010110111011000110111100011001000000010111011111011000022212112122111212112221111111212121121222111112212211211122222122122212211111111111111111111111", "positions_angstrom": [[2.016, 2.121, 10.642], [7.977, 2.748, 7.091], [0.426, 9.484, 7.674], [2.947, 10.554, 12.791], [2.584, 2.646, 5.964], [4.185, 0.449, 6.425], [9.515, 9.741, 5.487], [1.368, 5.894, 9.926], [2.039, 4.202, 7.99], [7.746, 1.691, 8.287], [0.264, 0.09, 12.21], [6.371, 1.012, 7.83], [2.533, 0.922, 9.696], [0.568, 9.525, 6.047], [0.168, 3.884, 10.928], [5.374, 5.242, 9.897], [10.492, 7.584, 12.851], [9.56, 9.828, 8.461], [6.417, 10.168, 10.488], [1.297, 8.131, 5.55], [8.975, 5.982, 10.246], [4.122, 0.665, 9.86], [8.597, 4.931, 5.85], [7.167, 7.558, 14.586], [7.491, 2.032, 9.867], [1.413, 3.173, 11.736], [0.085, 3.268, 6.462], [4.571, 7.966, 15.319], [5.912, 6.628, 10.607], [8.351, 9.051, 7.706], [9.152, 0.88, 8.291], [5.559, 10.349, 7.083], [4.016, 6.316, 12.347], [10.488, 7.267, 14.406], [2.138, 6.81, 7.725], [1.864, 10.062, 10.325], [9.604, 9.454, 10.016], [6.069, 1.728, 12.19], [4.982, 4.234, 11.077], [9.245, 4.48, 8.434], [2.243, 1.184, 8.116], [7.773, 6.522, 7.801], [5.848, 8.438, 14.389], [4.924, 7.46, 11.619], [9.147, 3.828, 6.925], [1.614, 5.299, 5.667], [4.156, 4.654, 12.436], [8.038, 7.598, 5.464], [1.598, 0.23, 5.714], [6.657, 4.666, 9.06], [1.607, 3.85, 6.472], [4.051, 5.562, 8.984], [10.165, 6.702, 6.83], [6.602, 9.758, 5.943], [6.994, 1.077, 11.11], [1.216, 6.734, 6.39], [0.792, 2.737, 13.134], [5.519, 8.357, 12.801], [4.982, 9.786, 9.848], [2.69, 1.112, 6.547], [10.487, 5.458, 10.683], [1.433, 8.372, 12.503], [9.432, 9.887, 11.545], [4.237, 8.575, 10.647], [1.774, 9.922, 11.955], [8.066, 5.465, 8.981], [4.891, 4.04, 13.73], [8.362, 0.529, 11.901], [8.619, 6.443, 6.428], [5.19, 9.317, 8.315], [2.451, 5.576, 8.738], [8.099, 9.102, 6.094], [5.677, 3.592, 22.176], [4.208, 7.093, 23.563], [2.912, 1.846, 23.938], [1.775, 5.104, 20.406], [5.354, 8.842, 23.989], [7.127, 1.871, 20.328], [3.253, 2.424, 15.386], [8.207, 3.594, 21.986], [6.933, 3.955, 18.059], [6.794, 5.342, 22.467], [1.543, 1.846, 22.463], [1.929, 8.671, 20.27], [0.623, 4.709, 16.813], [1.403, 6.618, 18.576], [1.545, 8.844, 22.461], [2.782, 4.239, 16.26], [0.106, 1.842, 23.99], [5.903, 0.285, 19.499], [9.304, 5.524, 19.487], [2.913, 8.847, 23.936], [2.911, 5.349, 23.937], [4.208, 0.092, 23.566], [8.01, 3.752, 19.712], [4.356, 1.633, 19.906], [0.491, 4.609, 18.745], [9.542, 8.552, 19.675], [8.618, 0.034, 15.733], [1.751, 1.933, 20.404], [5.622, 5.519, 18.396], [2.958, 7.094, 21.979], [6.879, 8.99, 20.291], [5.352, 5.342, 23.989], [0.844, 2.26, 15.881], [8.162, 5.345, 23.942], [2.657, 0.942, 17.802], [8.126, 7.399, 16.326], [0.427, 3.595, 22.177], [4.669, 4.792, 16.771], [0.428, 7.095, 22.176], [0.106, 8.844, 23.989], [9.458, 7.094, 23.569], [0.703, -0.081, 18.84], [9.748, 2.936, 19.197], [3.283, 3.315, 19.981], [1.042, -0.224, 15.246], [2.943, 6.822, 19.81], [4.206, 3.592, 23.567], [8.208, 0.094, 21.984], [3.605, -0.12, 15.534], [8.164, 1.846, 23.944], [8.209, 7.093, 21.984], [4.375, 9.021, 17.235], [6.87, 5.446, 20.332], [6.795, 1.844, 22.469], [4.368, 7.198, 18.351], [5.314, 0.342, 17.562], [4.282, 5.102, 19.844], [2.957, 0.095, 21.98], [5.68, 0.094, 22.176], [9.46, 0.093, 23.567], [0.429, 0.094, 22.172], [1.543, 5.346, 22.463], [8.109, 7.227, 19.871], [5.354, 1.843, 23.993], [6.796, 8.844, 22.466], [2.569, 0.157, 19.74], [5.682, 7.093, 22.175], [9.458, 3.594, 23.57], [8.163, 8.847, 23.941], [0.6, 8.463, 18.323], [2.955, 3.594, 21.982], [0.105, 5.344, 23.991], [6.383, 1.786, 15.681], [6.574, 8.886, 16.806], [4.654, 1.276, 13.829], [6.996, 0.22, 16.402], [10.324, 4.827, 14.733], [9.253, 8.501, 12.359], [9.888, 1.344, 14.22], [0.05, 6.116, 12.182], [9.298, 0.496, 19.833], [2.37, 8.673, 17.174], [6.12, 10.047, 14.637], [2.419, 3.729, 18.247], [8.702, 3.213, 14.501], [9.85, 8.092, 16.9], [2.156, 0.973, 16.087], [7.209, 6.834, 18.084], [4.244, 9.555, 19.339], [2.642, 4.15, 12.149], [2.273, 5.665, 15.037], [6.768, 4.011, 15.369], [7.681, 0.472, 18.182], [2.211, 8.002, 14.963], [8.398, 5.539, 15.85]]}, "notes_on_the_results": {"known_limit": "Where our DFT code holds a lanthanide's 4f shell in the core, it uses pslibrary's PAW files with an added f projector. That projector was set by agreement with VASP, so a repeat in VASP isn't wholly independent. "}, "run_times": ["melt and quench of 2 cells with the learned potential PET-MAD, 64 runs (167 atoms): 3,200 to 5,192 s each on 4 vCPUs (AMD EPYC, Intel Xeon).", "r²SCAN relaxation in our DFT code, 128 runs (167 atoms): 168 to 844 s each on 16 vCPUs (AMD EPYC, Intel Xeon).", "HSE06 single point in our DFT code, 4 runs (167 atoms): 476 to 1,114 s each on 16 vCPUs (AMD EPYC, Intel Xeon)."]}